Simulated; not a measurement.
{"formula": "AgHg2BS4", "space_group": "Pmn2_1", "property": "surface energy and band edges", "of": {"face": "(1 0 0)", "terminations": ["half a plane of S, with Hg at 0.27 Å beneath it as cut", "half a plane of S, with AgBS2 at 1.63 Å beneath it as cut"]}, "method": {"name": "r²SCAN on a slab", "program": "dft"}, "notes": ["The cut leaves half of one plane on each side, and a face that ends in a whole plane can have very different values.", "The cut breaks 7.0 Hg–S (2.52 to 2.63 Å), 3.5 Ag–S (2.60 Å) and 1.2 B–S (1.94 Å) bonds per nm², for the two new faces together.", "The slab's two sides differ, so its energy and stress are their means, and any pair of numbers is in the order of the terminations.", "The slab is bare and stoichiometric. A learned potential (PET-OMat) chose its cut.", "The values leave out spin–orbit coupling.", "The remaining notes are on the crystal's structure and ground state.", "r²SCAN puts Cu's and Ag's filled d levels too high, so such a compound's gap is typically 0.6 to 1.1 eV too narrow, and can close."], "caution": "Some of these results are doubtful; see the notes after them.", "values": {"mean_surface_energy_J_per_m2": null, "ionisation_energy_eV": null, "electron_affinity_eV": null}, "structure": {"cell": {"a": 7.796, "b": 6.621, "c": 6.456}, "sites": [["Ag", "2a", 0, 0.148, 0], ["Hg", "4b", 0.2432, 0.2992, 0.4694], ["B", "2a", 0, 0.8108, 0.4944], ["S", "2a", 0, 0.0816, 0.6084], ["S", "2a", 0, 0.8099, 0.1947], ["S", "4b", 0.2088, 0.6784, 0.5848]], "relaxed_in": "r²SCAN", "starting_structure": "a calculated one from the Alexandria database", "slab": {"atoms": 96, "thickness_A": 23.4, "surface_cell": {"a": 6.62, "b": 12.91, "gamma": 90.0}}}, "ground_state": {"method": "r²SCAN", "program": "dft", "energy_above_hull_meV_per_atom": 29, "magnetic_order": "none"}, "notes_on_the_results": {"notes": ["As cut, the slab has an electric field inside, from a polar cut or from charge that passes between its sides, and it wasn't relaxed. Another termination of this face needn't have one. Such a field tilts a slab's levels, and makes its energy depend on its thickness. So its figures are unreliable, and none is given as a value."], "on_the_method": {"known_error": "None applies, since it gives no value."}}, "run_times": {"this_property": ["The learned potential PET-OMat, first guess at the structure, which DFT may not use (16 atoms): 12 s on 4 vCPUs (Intel Xeon).", "The learned potential PET-OMat, screening and relaxations of candidate slabs, 3 runs (at most 128 atoms): from 1.9 min (1 face) to 8.4 min (13 faces) on 16 vCPUs, summing to 13 min.", "r²SCAN relaxation in a fixed cell (48 atoms, 12 k-points, cell with vacuum, 14 steps): 9.3 min on 4 vCPUs (Intel Xeon Platinum 8259CL).", "r²SCAN relaxation in a fixed cell, 2 runs (cell with vacuum): 33 s (32 atoms, 16 k-points, 5 steps) and 61 s (48 atoms, 12 k-points, 8 steps) on 16 vCPUs (AMD EPYC).", "r²SCAN single point, 5 runs: from 19 s (16 atoms, 5×5×5 k-mesh) to 1.9 min (48 atoms, 15 k-points, cell with vacuum) on 4 vCPUs, summing to 4.6 min.", "r²SCAN single point (32 atoms, 25 k-points, cell with vacuum): 28 s on 16 vCPUs (AMD EPYC).", "r²SCAN relaxation in a fixed cell, 7 runs (cell with vacuum): from 32 s (32 atoms, 12 k-points, 7 steps) to 2.0 min (64 atoms, 12 k-points, 10 steps) on 16 vCPUs (AMD EPYC), summing to 7.2 min.", "r²SCAN single point, 15 runs: from 14 s (32 atoms, 9 k-points, cell with vacuum) to 6.1 min (96 atoms, 45 k-points, cell with vacuum) on 16 vCPUs (AMD EPYC), summing to 16 min.", "r²SCAN single point, 2 runs (32 atoms, 9 k-points, cell with vacuum): 34 to 40 s each on 4 vCPUs (AMD EPYC).", "r²SCAN single point with band energies, 5 runs (cell with vacuum): from 64 s (48 atoms, 20 k-points, bands at 16 k-points) to 88 s (64 atoms, 15 k-points, bands at 14 k-points) on 16 vCPUs (AMD EPYC), summing to 6.1 min.", "r²SCAN single point with band energies, 2 runs (16 atoms, bands at 1 k-point): 19 s (54 k-points) and 23 s (64 k-points) on 4 vCPUs (AMD EPYC).", "HSE06 single point with band energies (16 atoms, 54 k-points, bands at 2 k-points): 46 s on 16 vCPUs (AMD EPYC).", "HSE06 single point, 5 runs (cell with vacuum): from 48 s (32 atoms, 9 k-points) to 2.5 min (48 atoms, 6 k-points) on 16 vCPUs (AMD EPYC), summing to 7.8 min.", "Together these used 15 vCPU-hours.", "These runs were for 6 cuts of its faces together."]}}